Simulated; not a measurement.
{"formula": "Li2PdNpO6", "space_group": "R3", "property": "relaxed structure and formation energy", "method": {"name": "r²SCAN", "program": "dft", "known_error": "On compounds of Pa to Cm in our tests, with or without rVV10, it missed over 50 measured formation enthalpies by 0.07 to 0.08 eV per atom and 147 volumes by 2.2% on average."}, "notes": ["The values with spin–orbit coupling rest on a further run, with no atom moved and the spins started along c. All the others leave it out. With Pa to Cm we haven't tested the coupling's effect on the formation energy against measurement, and it can differ much between functionals and between programs.", "The hull is built from a list of measured and predicted phases of these elements, in the same method. Most of those were relaxed by a learned potential and then loosely by DFT, which in a few left the potential's cell as it was.", "In our tests the cohesive energies of 22 transition metals missed by 0.4 eV per atom on average, and a compound carries its elements' errors in proportion.", "In our tests the cohesive energies of Th to Cm missed by up to 1 eV per atom.", "A label such as Li1 counts that element's sites, in the structure's order.", "The formation energy is relative to bcc Li, fcc Pd (ferromagnetic in r²SCAN, unlike the real metal; the moments lower that metal by about 10 meV per Pd atom), α-Np and O₂ molecules.", "Our list of phases has no other structure of this formula, so none was compared.", "A partly filled 5f shell has several states in r²SCAN, and a calculation can end in one that is up to 0.1 eV per atom above the lowest, with another gap and another ranking of the magnetic orders.", "The moments on neptunium are the spins alone, without the orbital moment, which opposes the spin and is usually as large or larger. The real moments on neptunium, and their order, may be quite different, or they may vanish.", "Neptunium has no stable isotope, so this crystal is radioactive.", "r²SCAN can choose the wrong magnetic order, or give one to a crystal that really has none."], "values": {"formation_energy_eV_per_atom": -2.029, "energy_above_hull_meV_per_atom": 53, "cohesive_energy_eV_per_atom": 4.9, "band_gap_eV": 0.98, "gap_is_direct": false, "least_direct_gap_eV": 1.03, "density_g_per_cm3": 6.92, "volume_Å3_per_atom": 10.87, "magnetic_order": "ferromagnetic", "kind_of_order_is_decided_in_this_method": true, "net_moment_μB_per_formula_unit": 1.0, "formation_energy_with_spin_orbit_eV_per_atom": -2.064, "band_gap_with_spin_orbit_eV": 0.95, "dimensions_of_bonding": 3, "is_polar": true, "nearest_neighbours_Å": {"Li–O": 1.98, "Pd–O": 1.99, "Np–O": 2.05}, "neighbours": {"Li1": "6 O (3 at 1.99 and 3 at 2.37 Å) [LiO₆ octahedron, uneven bonds, angles 71 to 112°]", "Li2": "6 O (3 at 1.98 and 3 at 2.38 Å) [LiO₆ octahedron, uneven bonds, angles 73 to 112°]", "Pd": "6 O (3 at 1.99 and 3 at 2.00 Å) [PdO₆ octahedron]", "Np": "6 O at 2.05 Å [NpO₆ octahedron, angles 87 to 94°]", "O1": "2 Li at 1.99 and 2.38 Å, 1 Pd at 2.00 Å and 1 Np at 2.05 Å", "O2": "2 Li at 1.98 and 2.37 Å, 1 Pd at 1.99 Å and 1 Np at 2.05 Å"}, "shortest_distances_of_other_pairs_Å": {"Li–Pd": 2.97, "Li–Np": 2.97, "Pd–Np": 3.79, "Li–Li": 3.79}, "lowest_mixture_of_other_formulas": [{"formula": "Li2NpO4", "space_group": "Pnma", "share_of_atoms": 0.42, "formation_energy_eV_per_atom": -2.779, "structure_is_by_analogy": true}, {"formula": "Li4Pd5O12", "space_group": "C2/c", "share_of_atoms": 0.42, "formation_energy_eV_per_atom": -1.047, "structure_is_from": "our own calculations"}, {"formula": "NpO3", "space_group": "I4/mcm", "share_of_atoms": 0.16, "formation_energy_eV_per_atom": -2.971, "structure_is_by_analogy": true}], "energy_above_that_mixture_meV_per_atom": 53}, "structure": {"cell": {"a": 5.199, "c": 13.938}, "sites": [["Li", "3a", 0, 0, 0], ["Li", "3a", 0, 0, 0.501], ["Pd", "3a", 0, 0, 0.213], ["Np", "3a", 0, 0, 0.7141], ["O", "9b", 0.0351, 0.338, 0.2916], ["O", "9b", 0.0412, 0.6899, 0.7936]], "relaxed_in": "r²SCAN", "before_relaxation": {"source": "a calculated one from the Alexandria database", "space_group": "R3", "cell": {"a": 5.28, "c": 14.091}, "sites": [["Li", "3a", 0, 0, 0], ["Li", "3a", 0, 0, 0.4955], ["Pd", "3a", 0, 0, 0.2092], ["Np", "3a", 0, 0, 0.7098], ["O", "9b", 0.0386, 0.3411, 0.289], ["O", "9b", 0.0416, 0.6938, 0.7882]]}}, "notes_on_the_results": {"notes": ["DFT reaches this structure both by itself and after a learned potential has taken the relaxation's first steps. No distortion of lower symmetry was looked for, except any that an order of spins or orbitals brings, so the crystal may be unstable against one.", "Through its 6 O, Li1 shares a face with 1 Pd, edges with 3 Np, and corners with 6 Li (Li–O–Li 120 to 121°) and 3 Pd. Through its 6 O, Li2 shares a face with 1 Np, edges with 3 Pd, and corners with 6 Li (Li–O–Li 120 to 121°) and 3 Np. Through its 6 O, Pd shares a face with 1 Li, edges with 3 Li, and corners with 3 Li and 6 Np. Through its 6 O, Np shares a face with 1 Li, edges with 3 Li, and corners with 3 Li and 6 Pd.", "The band gap is indirect, from the zone-boundary point k = (0, 0, 1.5) to the zone-boundary point k = (0.5, 0, 0.5). Both edges of the gap belong to the majority spin. The least direct gap within one spin lies at the zone-boundary point k = (0.5, 0, 0.5). r²SCAN puts the filled 5f levels of neptunium too high and the empty ones too low, so the real gap may be much wider than r²SCAN's, as it was by 1.5 to 2 eV in our tests of three dioxides. Here k is in the reciprocal axes of the conventional cell."]}, "run_times": {"relaxation_and_ground_state": ["The learned potential PET-OMat, first guess at the structure, which DFT may not use (10 atoms): 8 s on 4 vCPUs (AMD EPYC).", "r²SCAN single point, 8 runs: from 4 s (10 atoms, 4×4×4 k-mesh, light settings) to 36 s (10 atoms, 98 k-points, spin-polarised) on 4 vCPUs, summing to 2.4 min.", "r²SCAN single point, 7 runs (spin-polarised): from 8 s (20 atoms, 32 k-points, light settings) to 74 s (20 atoms, 216 k-points) on 16 vCPUs, summing to 2.4 min.", "r²SCAN relaxation, 2 runs (10 atoms, spin-polarised): 20 s (98 k-points, 5 steps) and 71 s (196 k-points, 9 steps) on 16 vCPUs.", "r²SCAN single point with band energies, 2 runs (10 atoms, 432 k-points, spin-polarised): 16 s (bands at 92 k-points) and 17 s (bands at 33 k-points) on 16 vCPUs (AMD EPYC).", "r²SCAN single point with band energies (10 atoms, 4×4×4 k-mesh, bands at 15 k-points, spin-polarised): 12 s on 4 vCPUs (AMD EPYC).", "r²SCAN+SOC single point with band energies (10 atoms, 4×4×4 k-mesh, bands at 15 k-points): 40 s on 4 vCPUs (AMD EPYC).", "Together these used 85 vCPU-minutes."]}}